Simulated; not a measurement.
{"formula": "Sr8Rh3NbO16", "space_group": "I-42m", "property": "piezoelectric response", "method": {"name": "PBEsol+U (U = 3.5 eV on Rh), from the Berry phases and stresses of strained cells, the Born charges and the vibrations at Γ, at 0 K", "program": "dft", "known_error": "In our tests of r²SCAN on three crystals like wurtzite, d₃₃ was 2 to 20% from the measured one, and a soft crystal's coefficients, or those whose electrons' and atoms' parts largely cancel, can be much further off; none of those tests was on a magnet or was in PBEsol+U."}, "notes": ["But for a few atoms, the crystal's cell is nearly 4 copies of a smaller one. The smaller cell's bands and phonon branches are folded into this one's zone, so a gap may be direct, or a state or mode lie at Γ, only by that folding.", "HSE06, or a U, can also open a gap in a crystal that is really a metal, and an insulator's response then doesn't apply to it.", "The remaining notes are on the crystal's structure and ground state.", "Without a U, r²SCAN can turn an insulating oxide or halide with moments into a metal.", "r²SCAN can give a metal moments that are too large, or that the real one lacks, and can choose the wrong order."], "caution": "Some of these results are doubtful; see the notes after them.", "structure": {"cell": {"a": 5.513, "c": 25.577}, "sites": [["Sr", "4e", 0, 0, 0.1766], ["Sr", "4e", 0, 0, 0.3221], ["Sr", "8h", 0, 0.5, 0.0746], ["Rh", "2a", 0, 0, 0], ["Rh", "4d", 0, 0.5, 0.25], ["Nb", "2b", 0, 0, 0.5], ["O", "4e", 0, 0, 0.0814], ["O", "4e", 0, 0, 0.4203], ["O", "8h", 0, 0.5, 0.1695], ["O", "8i", 0.2091, 0.2091, 0.2498], ["O", "8i", 0.248, 0.248, 0.5]], "relaxed_in": "r²SCAN", "starting_structure": "a guess, made by putting other elements into another crystal's structure, and relaxing or resizing it with learned potentials"}, "values": {"largest_longitudinal_e_C_per_m2": null, "largest_longitudinal_d_pC_per_N": null, "largest_shear_d_pC_per_N": null, "size_of_hydrostatic_d_pC_per_N": null, "largest_longitudinal_g_mV_m_per_N": null, "largest_thickness_coupling_k2_percent": null, "largest_shear_thickness_coupling_k2_percent": null, "largest_clamped_film_e31f_C_per_m2": null, "largest_harvesting_figure_GPa": null, "e_C_per_m2": null, "d_pC_per_N": null}, "ground_state": {"method": "r²SCAN", "program": "dft", "energy_above_hull_meV_per_atom": 2, "magnetic_order": "ferromagnetic", "kind_of_order_is_decided_in_this_method": false}, "notes_on_the_results": {"notes": ["No reliable coefficients were found. In r²SCAN the gap is under 0.3 eV, so the crystal was relaxed again in PBEsol+U, with a U of 3.5 eV on Rh. These results are for that crystal, and the structure that is given is the one from which it began. The new cell is 1.3% smaller, with the space group I222, and its gap on the k-mesh is 0.13 eV. Any axes, sites and symmetries in these results are that group's. A vibration at Γ is imaginary, at 46i cm⁻¹, so in PBEsol+U the crystal would distort, unless zero-point motion or heat holds it. The response to a strain is given only at a minimum. That vibration's kinetic energy is 100% O. Moving the atoms along the vibration at 46i cm⁻¹ would lower the space group to C2.", "Its numbers would have been too unsure to count in any case. In PBEsol+U the gap is only 0.09 eV, under our limit of 0.1 eV, below which the response to a field may not be converged.", "The crystal has no gap in r²SCAN, and a separate run found one of 0.36 eV in HSE06. That gap is from a start with the d or f orbitals filled another way, which ends 7 meV per atom below the usual start, with no atom moved. A run from such a start needn't keep the magnetic order.", "The remaining notes are on the crystal's structure and ground state.", "The crystal's relaxation began in space group I-4 with 28 atoms in the primitive cell, and ended within 0.03 Å of the higher symmetry of space group I-42m.", "The magnetic order is undecided, since the lowest states are too close to rank with confidence.", "The Rh ions lie on a symmetry axis and, by a rough count from the net moment, may have their d level partly filled. Uniform strains that split it led to no clearly lower state, but no run started from a Jahn–Teller distortion that alternates from ion to ion. So r²SCAN could have missed a gap that needs such a distortion, or an order of the orbitals or charges.", "The ground state leaves out spin–orbit coupling, which is strong on Rh, and can change or remove the moments, and with them the order and any gap."]}, "run_times": {"this_property": ["PBEsol+U single point, 9 runs (28 atoms, 25 k-points, spin-polarised): 63 s to 2.1 min each on 4 vCPUs (Intel Xeon), summing to 15 min.", "PBEsol+U single point (28 atoms, 160 k-points, spin-polarised): 59 s on 16 vCPUs (AMD EPYC).", "PBEsol+U search for the lowest filling of the orbitals, 2 runs (28 atoms, 9 k-points, spin-polarised, light settings): 5.6 to 7.2 min each on 4 vCPUs (Intel Xeon).", "PBEsol+U relaxation, 3 runs (28 atoms, spin-polarised): from 44 s (48 k-points, 4 steps) to 3.1 min (100 k-points, 9 steps) on 16 vCPUs, summing to 4.8 min.", "PBEsol+U single point with band energies, 4 runs (28 atoms, 243 k-points, spin-polarised): from 51 s (bands at 17 k-points) to 84 s (bands at 127 k-points) on 16 vCPUs (AMD EPYC), summing to 4.1 min.", "PBEsol+U DFPT Γ-point phonons, permittivity and Born charges with their ground state (28 atoms, 100 k-points, further k-points of its own for the field's response, spin-polarised): 39 min on 16 vCPUs (Intel Xeon).", "Together these used 15 vCPU-hours."]}}